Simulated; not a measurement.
{"formula": "KFeHBP2O9", "space_group": "P-1", "property": "orbital make-up of the electronic states", "method": {"name": "r²SCAN+U (U = 2.5 eV on Fe), with Löwdin's projections of the states", "program": "our DFT code", "known_error": "In our tests on eleven compounds of Cr to Ni, VASP's U, which acts on other orbitals than our DFT code's, gave the d states 1 to 9 points more of the valence edge, in one made the lowest empty state another band's, and moved the d states' centre up by up to 0.4 eV and the anion's p down by up to 0.6 in the five where those were compared, while another choice of orbitals often changes a share by 10 to 60% of itself."}, "notes": ["Our DFT code projects the states on free atoms' orbitals, made orthogonal by Löwdin's method, and our own script averages over energy, so counts and shares are approximate.", "A shell's centre is the mean energy of the middle 80% of its filled states, over all its element's atoms, and its marks are the means around their 10% and 90% points. Its count includes its share of the bonds, so a formally empty shell has one too.", "What a shell has below the lowest energy that is counted, as in the 2s bands of N, O and F, is left out, so its count can be short.", "Energies are from the valence-band top, and states are counted down to −12 eV, or −17 for K 3p. A shell may have gaps between its marks, so its centre is a mean and needn't be a level. Weight in a distant band can pull a mark far out, and the centre too.", "The U lowers the filled states of the shell that it acts on and raises the empty ones, so these figures depend on its size.", "The shares of the highest filled and the lowest empty state are means over any states that are degenerate with them. Those within 0.3 eV can differ, since a flatter band nearby can outweigh that state.", "The rest of the states lies in shells that aren't named, such as most elements' outer s, or in no orbital, as between the atoms. Most metals' empty p shells aren't projected on, so their neighbours' counts and shares take in part of that weight.", "The remaining notes are on the crystal's structure and ground state.", "In our tests on oxides, the gap in r²SCAN with a U missed measured ones by 0.5 eV on average, and was about as often too wide as too narrow.", "r²SCAN+U can choose the wrong magnetic order, or give one to a crystal that really has none."], "structure": {"cell": {"a": 5.168, "b": 8.07, "c": 8.355, "alpha": 87.28, "beta": 80.22, "gamma": 86.6}, "sites": [["K", "2i", 0.2231, 0.3248, 0.1121], ["Fe", "2i", 0.2329, 0.8037, 0.1904], ["H", "2i", 0.035, 0.8411, 0.4947], ["B", "2i", 0.3788, 0.7361, 0.5534], ["P", "2i", 0.2811, 0.9389, 0.8134], ["P", "2i", 0.2998, 0.4207, 0.6982], ["O", "2i", -0.0082, 0.0055, 0.2241], ["O", "2i", 0.05, 0.3578, 0.798], ["O", "2i", 0.2109, 0.811, 0.4412], ["O", "2i", 0.2298, 0.6047, 0.6519], ["O", "2i", 0.2511, 0.8043, 0.9511], ["O", "2i", 0.3711, 0.325, 0.5381], ["O", "2i", 0.4484, 0.8566, 0.6615], ["O", "2i", 0.4332, 0.0826, 0.8515], ["O", "2i", 0.4715, 0.5907, 0.2077]], "relaxed_in": "r²SCAN+U (U = 2.5 eV on Fe)", "starting_structure": "a calculated one from the Materials Project"}, "values": {"filled_shells": {"K 3p": {"electrons_per_atom": 6.0, "centre_eV": -10.78, "lower_mark_eV": -10.9, "upper_mark_eV": -10.7}, "Fe 3d": {"electrons_per_atom": 5.6, "centre_eV": -5.59, "lower_mark_eV": -7.3, "upper_mark_eV": -1.7}, "H 1s": {"electrons_per_atom": 0.3, "centre_eV": -6.62, "lower_mark_eV": -8.0, "upper_mark_eV": -3.4}, "B 2p": {"electrons_per_atom": 1.1, "centre_eV": -6.57, "lower_mark_eV": -8.9, "upper_mark_eV": -3.2}, "P 3p": {"electrons_per_atom": 1.1, "centre_eV": -5.2, "lower_mark_eV": -7.9, "upper_mark_eV": -2.4}, "O 2p": {"electrons_per_atom": 5.1, "centre_eV": -2.93, "lower_mark_eV": -7.3, "upper_mark_eV": -0.5}}, "shares_within_0.3_eV_of_the_valence_band_top_percent": {"O 2p": 94, "Fe 3d": 4, "the rest": 2}, "shares_within_0.3_eV_of_the_conduction_band_bottom_percent": {"Fe 3d": 91, "O 2p": 7, "P 3p": 1, "the rest": 1}, "shares_of_the_highest_filled_state_percent": {"O 2p": 95, "Fe 3d": 4, "the rest": 1}, "shares_of_the_lowest_empty_state_percent": {"Fe 3d": 91, "O 2p": 7, "P 3p": 1, "the rest": 1}}, "ground_state": {"method": "r²SCAN+U", "program": "our DFT code", "energy_above_hull_meV_per_atom": 0, "magnetic_order": "antiferromagnetic"}, "notes_on_the_results": {"notes": ["The highest energy at which K 3p holds most of the states is −10.71 eV, and the next band begins 0.45 eV above that."]}, "run_times": {"this_property": ["Our DFT code, r²SCAN+U single point with density of states (60 atoms, 3×3×3 k-mesh, 294-point k-mesh for the density of states, spin-polarised): 8.3 min on 16 vCPUs (AMD EPYC)."]}}